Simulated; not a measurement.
{"formula": "NbMnNi", "space_group": "Imma", "property": "magnetic ground state among collinear orders", "method": {"name": "r²SCAN", "program": "dft", "known_error": "On metals of V to Ni other than oxides and halides in our tests, it told rightly whether a magnet has a net moment or is an antiferromagnet in 82 of 96, made strong magnets' net moments 14% too large on average, and gave moments to 13 of 22 that have no magnetic order. Its competing phases and elements may have used any of our builds. Put on one zero, their energies agreed within 0.13 meV per atom in nine of ten, but about one magnetic run in fifty ended in another state."}, "notes": ["The moments are spins alone, and a site's is that within a sphere whose radius is about 0.4 of its atom's shortest bond.", "Plain r²SCAN's moments in the antiferromagnetic metals that we tested were about right where the measured ones are large, but 1 to 2 μB too high where those are about 2 μB or less. Plain r²SCAN also gives moments, small or large, to many metals that have no magnetic order."], "caution": "Some of these results are doubtful; see the notes after them.", "structure": {"cell": {"a": 4.891, "b": 4.922, "c": 6.816}, "sites": [["Nb", "4e", 0, 0.25, 0.6258], ["Mn", "4c", 0.25, 0.25, 0.25], ["Ni", "4a", 0, 0, 0]], "relaxed_in": "r²SCAN", "starting_structure": "a calculated one from the Alexandria database"}, "values": {"magnetic_order": "antiferromagnetic", "kind_of_order_is_decided_in_this_method": true, "net_moment_μB_per_formula_unit": 0.0, "site_moments_μB": {"Nb": [0.09, -0.09, 0.0], "Mn": [2.96, -2.96], "Ni": [0.6, -0.6, 0.0]}, "list_of_orders": [{"order": "the ground state's order (spins opposed in half of the Mn–Mn pairs at 2.50 Å, half at 4.18 Å, half at 4.88 Å and none at 4.90 Å)", "energy_meV_per_magnetic_atom": -6.9}, {"order": "parallel spins on Mn with Nb opposed", "energy_meV_per_magnetic_atom": 0}, {"order": "spins opposed in all of the Mn–Mn pairs at 2.50 Å, half at 4.18 Å, half at 4.88 Å and all at 4.90 Å", "energy_meV_per_magnetic_atom": 7.8}, {"order": "spins opposed in all of the Mn–Mn pairs at 2.50 Å, all at 4.18 Å, none at 4.88 Å and none at 4.90 Å", "energy_meV_per_magnetic_atom": 9.8}]}, "ground_state": {"method": "r²SCAN", "program": "dft", "energy_above_hull_meV_per_atom": 52}, "notes_on_the_results": {"notes": ["By their coarse meshes of k-points, the list's energies can be several meV off.", "Spins are opposed in half of the Mn–Mn pairs at 2.45 Å and in none of the Ni–Ni pairs at 2.46 Å.", "This is the lowest state found from ten collinear starts. The list's distances and energies, per magnetic atom, are from rougher runs with fewer k-points, on the structure relaxed from parallel spins. With the two compared states relaxed and with the full k-points, this state lies 23 meV per magnetic atom below the state whose large Mn spins are parallel. The list leaves out further states, from +14.5 up. The atoms that count as magnetic here are all of the Mn and half of the Ni.", "In its magnetic order, a distortion shifts atoms by up to 0.04 Å, which is averaged out in the structure that is given."]}}